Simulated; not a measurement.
{"formula": "AgCO2N6", "space_group": "P2/c", "property": "relaxed structure and formation energy", "method": {"name": "r²SCAN", "program": "dft", "known_error": "On compounds other than oxides and halides in our tests, it missed measured formation enthalpies by 0.06 eV per atom and volumes by 1.6% on average. Its competing phases and elements may have used any of our builds. Put on one zero, their energies agreed within 0.13 meV per atom in nine of ten, but about one magnetic run in fifty ended in another state."}, "notes": ["The hull is built from a list of measured and predicted phases of these elements, in the same method. Most of those were relaxed by a learned potential and then loosely by DFT, which in a few left the potential's cell as it was.", "In our tests the cohesive energies of 22 transition metals missed by 0.4 eV per atom on average, and a compound carries its elements' errors in proportion.", "A label such as Ag1 counts that element's sites, in the structure's order.", "The formation energy is relative to fcc Ag, graphite, O₂ molecules and N₂ molecules.", "Our list of phases has no other structure of this formula, so none was compared.", "r²SCAN puts Cu's and Ag's filled d levels too high, so such a compound's gap is typically 0.6 to 1.1 eV too narrow, and can close."], "structure": {"cell": {"a": 6.696, "b": 5.107, "c": 14.26, "beta": 93.16}, "sites": [["Ag", "2a", 0, 0, 0], ["Ag", "2e", 0, 0.0139, 0.25], ["C", "4g", 0.4575, 0.2053, 0.2026], ["O", "4g", 0.0244, 0.3784, 0.8658], ["O", "4g", 0.3261, 0.3049, 0.8215], ["N", "4g", 0.2014, 0.448, 0.8568], ["N", "4g", 0.2436, 0.3065, 0.3863], ["N", "4g", 0.2613, 0.1627, 0.0813], ["N", "4g", 0.2707, 0.149, 0.1756], ["N", "4g", 0.4308, 0.2286, 0.0495], ["N", "4g", 0.4428, 0.2556, 0.3754]], "relaxed_in": "r²SCAN", "before_relaxation": {"source": "a calculated one from the Materials Cloud three-dimensional crystals database, as copied in the data set Massive Atomic Diversity", "space_group": "P2/c", "cell": {"a": 6.567, "b": 5.113, "c": 14.311, "beta": 93.28}, "sites": [["Ag", "2a", 0, 0, 0], ["Ag", "2e", 0, 0.0144, 0.25], ["C", "4g", 0.4563, 0.1993, 0.2029], ["O", "4g", 0.0219, 0.3747, 0.8642], ["O", "4g", 0.3333, 0.3084, 0.8219], ["N", "4g", 0.2021, 0.4481, 0.8561], ["N", "4g", 0.2418, 0.3053, 0.3853], ["N", "4g", 0.2559, 0.1527, 0.0818], ["N", "4g", 0.2654, 0.1401, 0.1756], ["N", "4g", 0.4286, 0.2212, 0.05], ["N", "4g", 0.4427, 0.2504, 0.3753]]}}, "values": {"formation_energy_eV_per_atom": 0.353, "energy_above_hull_meV_per_atom": 772, "cohesive_energy_eV_per_atom": 4.14, "band_gap_eV": 2.31, "gap_is_direct": false, "least_direct_gap_eV": 2.4, "density_g_per_cm3": 3.22, "volume_Å3_per_atom": 12.17, "magnetic_order": "none", "dimensions_of_bonding": 3, "is_polar": false, "nearest_neighbours_Å": {"O–N": 1.24, "N–N": 1.29, "C–N": 1.32, "Ag–N": 2.21}, "neighbours": {"Ag1": "4 N (2 at 2.21 and 2 at 2.83 Å, the nearest two 180° apart) and 2 O at 2.73 Å [4 more N at 3.10 to 3.16 Å]", "Ag2": "4 N (2 at 2.26 and 2 at 2.88 Å, the nearest two 144° apart) and 4 O (2 at 2.60 and 2 at 2.87 Å) [4 more N at 3.08 to 3.14 Å]", "C": "2 N at 1.32 and 1.35 Å and 1 C at 1.44 Å", "O1": "1 N at 1.25 Å and 2 Ag at 2.60 and 2.73 Å", "O2": "1 N at 1.24 Å and 1 Ag at 2.87 Å (N–O–Ag 88°)", "N1": "2 O at 1.24 and 1.25 Å and 1 N at 1.35 Å", "N2": "2 N at 1.35 and 1.38 Å (109° apart) and 2 Ag at 2.83 and 2.88 Å", "N3": "2 N at 1.29 and 1.34 Å (112° apart) and 1 Ag at 2.21 Å", "N4": "1 C at 1.32 Å, 1 N at 1.34 Å (C–N–N 106°) and 1 Ag at 2.26 Å", "N5": "2 N at 1.29 and 1.33 Å (106° apart)", "N6": "2 N at 1.33 and 1.38 Å and 1 C at 1.35 Å"}, "shortest_distances_of_other_pairs_Å": {"Ag–Ag": 3.57}, "lowest_mixture_of_other_formulas": [{"formula": "N2", "space_group": "Pa-3", "share_of_atoms": 0.6, "formation_energy_eV_per_atom": -0.016, "structure_is_from": "the Materials Project"}, {"formula": "CO2", "space_group": "Pa-3", "share_of_atoms": 0.3, "formation_energy_eV_per_atom": -1.365, "structure_is_from": "the Materials Project"}, {"formula": "Ag", "share_of_atoms": 0.1}], "energy_above_that_mixture_meV_per_atom": 772}, "notes_on_the_results": {"notes": ["DFT reaches this structure both by itself and after a learned potential has taken the relaxation's first steps. No distortion of lower symmetry was looked for, except any that an order of spins or orbitals brings, so the crystal may be unstable against one.", "Its formula gives only the ratio of its atoms. Judged by their distances, some form C2N12O4 groups.", "Through its 2 O, Ag1 shares corners with 2 Ag (Ag–O–Ag 84°). Through its 4 O, Ag2 shares corners with 2 Ag (Ag–O–Ag 84°). That count leaves out C and N.", "No moments survive from a start with parallel spins.", "The band gap is indirect, from the zone-boundary point k = (0, 0.5, 0) to the zone-boundary point k = (0.5, 0.5, 0). The least direct gap lies at the zone-boundary point k = (0, 0.5, 0). Here k is in the reciprocal axes of the conventional cell."]}, "run_times": {"relaxation_and_ground_state": ["The learned potential PET-MAD, first guess at the structure, which DFT may not use (40 atoms): 28 s on 4 vCPUs (Intel Xeon).", "r²SCAN single point, 2 runs (40 atoms, 24 k-points, spin-polarised): 30 to 31 s each on 4 vCPUs (Intel Xeon 6975P-C).", "r²SCAN relaxation, 3 runs (40 atoms): from 31 s (12 k-points, 8 steps) to 73 s (12 k-points, 10 steps) on 4 vCPUs, summing to 2.6 min.", "r²SCAN relaxation (40 atoms, 80 k-points, 2 steps): 3 s on one H100 GPU.", "r²SCAN single point with band energies, 2 runs (40 atoms, 24 k-points): 25 s (bands at 20 k-points) and 88 s (bands at 57 k-points) on 4 vCPUs.", "Together these used 24 vCPU-minutes and 3 s of an H100."]}}